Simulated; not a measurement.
{"formula": "LiYI4", "space_group": "P2/m", "property": "effective masses", "method": {"name": "r²SCAN+rVV10 without spin–orbit coupling or phonons, as the bare bands' conductivity masses, averaged over each edge's carriers at 300 K", "program": "The DFT code and BoltzTraP2 26.3.1", "known_error": "In our tests against HSE06 with spin–orbit coupling, r²SCAN's mean masses were 8% off for the electrons of 12 semiconductors and 13% off for the holes of nine, which were mostly too light."}, "notes": ["The layers lie in the ab plane.", "A carrier's mass is the harmonic mean over directions.", "The distance to the next band is the least at one k-point, among the states within 0.1 eV of the edge.", "Spin–orbit coupling on its heavy atoms can change the masses markedly.", "The remaining notes are on the crystal's structure and ground state.", "The gap of a halide in r²SCAN+rVV10 is typically 25 to 35% too narrow, by our tests.", "With spin–orbit coupling a gap in r²SCAN+rVV10 is usually too narrow, so it needn't be nearer the real one than the gap without."], "values": {"electron_mass_mₑ": 0.82, "electron_masses_by_direction_mₑ": {"along b": 0.37, "along [101]": 1.1, "along [10−1]": 27}, "electron_mass_within_layers_mₑ": 0.66, "electron_density_of_states_mass_mₑ": 1.7, "effective_density_of_conduction_states_at_300_K_per_cm3": 5.5e+19, "conduction_bottom_at": "Γ", "distance_to_the_next_conduction_band_eV": 1.32, "hole_mass_mₑ": 1.3, "hole_masses_by_direction_mₑ": {"at 16° from [101]": 0.62, "at 15° from [10−1]": 2.0, "along b": 7.6}, "hole_mass_within_layers_mₑ": 2.6, "hole_density_of_states_mass_mₑ": 2.6, "effective_density_of_valence_states_at_300_K_per_cm3": 1.1e+20, "valence_top_at": "Γ", "distance_to_the_next_valence_band_eV": 0.01}, "structure": {"cell": {"a": 7.384, "b": 4.311, "c": 7.351, "beta": 108.86}, "sites": [["Li", "1a", 0, 0, 0], ["Y", "1e", 0.5, 0.5, 0], ["I", "2m", 0.2533, 0, 0.7424], ["I", "2n", 0.2414, 0.5, 0.2382]], "relaxed_in": "r²SCAN+rVV10", "starting_structure": "a calculated one from the Alexandria database"}, "ground_state": {"method": "r²SCAN+rVV10", "program": "dft", "energy_above_hull_meV_per_atom": 10, "magnetic_order": "none"}, "run_times": {"this_property": ["r²SCAN+rVV10 single point with band energies (6 atoms, 48 k-points, bands at 75 k-points): 16 s on 4 vCPUs (Intel Xeon).", "r²SCAN+rVV10 single point with band energies, 4 runs (6 atoms, 48 k-points): from 6 s (bands at 320 k-points) to 8 s (bands at 285 k-points) on 16 vCPUs (AMD EPYC), summing to 28 s.", "BoltzTraP2, band interpolation and Boltzmann transport (6 atoms, 6 bands, 584 irreducible k-points): 6 s on 4 vCPUs (Intel Xeon).", "Together these used 8.9 vCPU-minutes."]}}